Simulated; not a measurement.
{"formula": "NaFeTaSe3", "space_group": "P2_1/m", "property": "magnetic ground state among collinear orders", "method": {"name": "r²SCAN", "program": "dft", "known_error": "On insulators without a U in our tests, it told rightly whether a magnet has a net moment or is an antiferromagnet in 124 of 135, missed measured ordered moments by 0.4 μB on average, and gave an order to 9 of 22 that really have none. Its competing phases and elements may have used any of our builds. Put on one zero, their energies agreed within 0.13 meV per atom in nine of ten, but about one magnetic run in fifty ended in another state."}, "notes": ["The moments are spins alone, and a site's is that within a sphere whose radius is about 0.4 of its atom's shortest bond.", "A label such as Se2 counts that element's sites, in the structure's order.", "The values with spin–orbit coupling rest on a further run, with no atom moved and the spins started along c. All the others leave it out.", "r²SCAN's large moments can open a gap in a chalcogenide or pnictide of Fe, Co or Ni that is really a metal, as FeSe is, though a real gap may also be over twice as wide.", "r²SCAN puts the magnetic metals Cr, Fe and Co too low in energy beside many of their compounds, so this crystal's energy above the hull may be too high."], "caution": "Some of these results are doubtful; see the notes after them.", "structure": {"cell": {"a": 7.794, "b": 3.609, "c": 9.541, "beta": 111.88}, "sites": [["Na", "2e", 0.2326, 0.25, 0.217], ["Fe", "2e", 0.4168, 0.25, 0.898], ["Ta", "2e", 0.7912, 0.25, 0.3158], ["Se", "2e", 0.4276, 0.25, 0.6489], ["Se", "2e", 0.7626, 0.25, 0.0386], ["Se", "2e", 0.9388, 0.25, 0.6257]], "relaxed_in": "r²SCAN", "starting_structure": "a guess, made by putting other elements into a known structure and scaling its cell"}, "values": {"magnetic_order": "antiferromagnetic", "kind_of_order_is_decided_in_this_method": true, "net_moment_μB_per_formula_unit": 0.0, "site_moments_μB": {"Fe": [2.73, -2.73], "Ta": [0.44, -0.44], "Se2": [0.05, -0.05]}, "with_spin_orbit": {"sizes_of_spin_moments_μB": {"Fe": 2.73, "Ta": 0.44}}, "without_it_on_the_same_k_points": {"sizes_of_spin_moments_μB": {"Fe": 2.73, "Ta": 0.44}}, "list_of_orders": [{"order": "the ground state's order (spins opposed in none of the Fe–Fe pairs at 2.62 Å, all at 7.66 Å and all at 8.15 Å)", "energy_meV_per_magnetic_atom": -2.5}, {"order": "spins opposed in none of the Fe–Fe pairs at 2.62 Å, all at 7.66 Å and none at 8.15 Å", "energy_meV_per_magnetic_atom": -1.4}, {"order": "spins opposed in none of the Fe–Fe pairs at 2.62 Å, none at 7.66 Å and all at 8.15 Å", "energy_meV_per_magnetic_atom": -0.3}, {"order": "parallel spins on Fe with Ta opposed", "energy_meV_per_magnetic_atom": 0}, {"order": "spins opposed in all of the Fe–Fe pairs at 2.62 Å, none at 7.66 Å and all at 8.15 Å", "energy_meV_per_magnetic_atom": 252}]}, "ground_state": {"method": "r²SCAN", "program": "dft", "energy_above_hull_meV_per_atom": 10}, "notes_on_the_results": {"notes": ["By their coarse meshes of k-points, the list's energies can be several meV off.", "Spins are parallel out to 7.22 Å, and opposed in all of the Fe–Fe pairs at 7.66 Å and in all at 7.79 Å. The spins form (102) layers 1.4 to 1.9 Å apart, two up and two down.", "This is the lowest state found from 12 collinear starts. The list's distances and energies, per Fe, are from rougher runs with fewer k-points, on the structure relaxed from parallel spins. With the full k-points, and relaxed only where that promised a gain, this state lies 2.4 meV per Fe below the state whose large Fe spins are parallel. Relaxing this order promised next to no gain, so its structure is the one to which the parallel start relaxed. The list leaves out further states, from +136 up. In the list, the state at 0 is a metal.", "The ground state's band edges weren't searched for again with spin–orbit coupling, so its gap with that may be too wide."]}}